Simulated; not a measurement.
{"property": "hyperfine couplings of a paramagnetic defect, as ESR and ENDOR would see them", "host": "wurtzite GaN", "formula": "GaN", "defect": "S on a site of N next to a vacancy of N", "symbol": "S_N–v_N", "charge": 1, "spin_S": "1/2", "method": "Every coupling is calculated by DFT, and not measured, in the plane-wave PAW program VASP 6.6.1 (a patched build), with the tensors as in Szász, Hornos, Marsman and Gali (Phys. Rev. B 88, 075202). Each is under its method's name: the screened hybrid HSE06; DD-PBE0, an unscreened hybrid with a share of 1/ε∞ = 0.184 of exact exchange (with ε∞ from r²SCAN in our DFT code); the meta-GGA r²SCAN; or the GGA PBEsol. With less exact exchange a trapped carrier tends to spread further. The cell has 156 sites, on r²SCAN's lattice from our DFT code, with one mean-value k-point, a cutoff of 405 eV and the PAW files Ga_d_GW, N and S_GW. The starting structure and the spin came from an earlier search over sites, shapes and spins, in r²SCAN and HSE06 in our DFT code. HSE06 relaxed it at that spin, aiming at forces under 0.05 eV/Å. Each method was then made self-consistent at that one structure and spin, from HSE06's orbitals. To show the one k-point's error, which is probably smaller in the hybrids, PBEsol was also run on a 2×2×2 Monkhorst–Pack mesh. The contact term includes VASP's perturbative term for the core's polarisation at N, which VASP finds with a GGA's potential in every method. It leaves out the frozen core's polarisation at Ga and S. The calculation is scalar-relativistic, with no spin–orbit coupling, and so has no g shift and no orbital term. It has no vibrations either. Nuclear spins, moments and abundances are from EasySpin's table, after Stone (IAEA INDC(NDS)-0658 and 0650).", "lab_check": "For nuclei other than transition-metal guests' own, the method passed its check against 73 measured couplings of 45 centres: HSE06's median error in a coupling's size was 7%, with 65 within 30%. DD-PBE0's was 7%, r²SCAN's 10% and PBEsol's 19%. HSE06's median error in 16 measured quadrupole couplings' sizes was 8%, and 58 of 71 centres had the point group of their source's model. Signs weren't checked, and many of the measured values were read from abstracts or from others' tables. Another 8 measured centres have no finished calculation.", "known_error": "In tests in HSE06 on a few centres, the largest coupling of the atom with the most spin changed by up to 7% in a cell twice as large (5 centres, in SiC, AlN, Si₃N₄ and HfO₂), by up to 3% with a higher cutoff and finer grids (9 centres), and by under 1% when relaxed further (10). In the first two of those tests, weaker couplings changed by up to 11% and 6%. All of those were at the Γ point. For five more centres in smaller cells of InGaZnO₄, In₂O₃ and ZnO, three of them at a mean-value point, the higher cutoff and finer grids changed none by over 4%. In narrower gaps the spin reaches further, and the errors are larger: for Se⁺ in Si, in PBEsol, 512 sites on a mesh changed the nearest Si's coupling by about 20%, and a weaker one by over a factor of two. Each PAW file was tested on a few small radicals or free ions, against all-electron X2C in PySCF in the same functional, with the coupling's operator by our own code. Each isotope below has VASP's error in a for the worst test with s-like spin, and for the worst with pure p or d spin, whose a comes from polarisation alone, where there was such a test. Those errors are percentages of the all-electron HSE06 value, and a positive one lies on the side away from zero. With p or d spin, much of r²SCAN's and PBEsol's difference from HSE06 in a is this error in the core's treatment, so b and the atoms' spins compare the functionals more fairly. The field gradients weren't tested in that way. Quadrupole couplings of B, Zn, Ga, Ge and In may be somewhat off. Searching 61 defects again, with three times the random moves, found a lower state at 7 of their 183 stable charges (4%).", "definitions": "Couplings are for H = S·A·I, with the state's whole spin S, and include the sign of the isotope's magnetic moment. The isotropic part a is the contact term. The axial part b is half of the dipolar principal value of largest size, so an axial tensor has a + 2b along its axis and a − b across it. At g = 2, 28.0 MHz splits a line by 1 mT. Vzz is the electric field gradient's principal value of largest size, and η is |Vxx − Vyy|/|Vzz|. In the methods other than HSE06, b and Vzz are from the principal values whose axes lie nearest to HSE06's. An atom's spin is the net spin, in electrons, of all the space that is nearer to it than to any other atom, so a vacancy's is shared among its neighbours. The parts by angular momentum are those within its PAW sphere, which misses much of a diffuse orbital and can take in some of a neighbour's. Places are in Å from the defect's middle. They and the axes are in the Cartesian frame of the primitive cell below. A small v is a vacancy.", "structure_in_HSE06": {"in_words": "One S lies on a 4-fold site of N, with 4 Ga at 2.26 to 2.34 Å. A 4-fold site of N is empty, 3.03 Å from the S. Of the host's other atoms, these have drawn together: Ga–Ga from 3.18 to 2.62 Å.", "atoms_as_element_x_y_z_spin": ["S -1.52 -0.02 0.01 0.00", "Ga 0.44 -1.07 0.76 0.15", "Ga 1.51 1.88 0.56 0.17", "Ga 3.06 -0.98 0.69 0.10", "Ga 1.50 0.11 -1.97 0.17", "Ga -1.66 2.11 0.72 0.00", "Ga -1.66 0.03 -2.26 0.00", "Ga -3.44 -1.02 0.72 0.00"]}, "spin_on_all_atoms_by_element": {"HSE06": {"Ga": 0.64, "N": 0.36, "S": 0.0}, "DD-PBE0": {"Ga": 0.63, "N": 0.36, "S": 0.0}, "r²SCAN": {"Ga": 0.62, "N": 0.38, "S": 0.0}, "PBEsol": {"Ga": 0.61, "N": 0.39, "S": 0.0}, "PBEsol on the mesh": {"Ga": 0.61, "N": 0.39, "S": 0.0}}, "isotopes": {"³³S": {"I": "3/2", "γ/2π_MHz/T": 3.272, "Q_barn": -0.0678, "natural_abundance_percent": 0.76, "tests_on_radicals": {"with s-like spin": {"all_electron_a_in_HSE06_MHz": 230, "VASP's_error_percent": {"HSE06": 1, "r²SCAN": -3, "PBEsol": 3}}, "with pure p spin": {"all_electron_a_in_HSE06_MHz": 34.3, "VASP's_error_percent": {"HSE06": -1, "r²SCAN": -18, "PBEsol": 18}}, "VASP's_error_in_b_in_HSE06_percent": 0}}, "⁶⁹Ga": {"I": "3/2", "γ/2π_MHz/T": 10.248, "Q_barn": 0.171, "natural_abundance_percent": 60.108, "tests_on_radicals": {"with s-like spin": {"all_electron_a_in_HSE06_MHz": 1783, "VASP's_error_percent": {"HSE06": -1, "r²SCAN": -3, "PBEsol": 0}}, "with pure p spin": {"all_electron_a_in_HSE06_MHz": -310, "VASP's_error_percent": {"HSE06": 22, "r²SCAN": 31, "PBEsol": 5}}, "VASP's_error_in_b_in_HSE06_percent": -2}}, "¹⁴N": {"I": "1", "γ/2π_MHz/T": 3.078, "Q_barn": 0.02044, "natural_abundance_percent": 99.632, "tests_on_radicals": {"with s-like spin": {"all_electron_a_in_HSE06_MHz": 127, "VASP's_error_percent": {"HSE06": 2, "r²SCAN": 13, "PBEsol": 5}}, "with pure p spin": {"all_electron_a_in_HSE06_MHz": 26.2, "VASP's_error_percent": {"HSE06": 6, "r²SCAN": 67, "PBEsol": 22}}, "VASP's_error_in_b_in_HSE06_percent": 3}}}, "about_the_shells": "No symmetry was imposed on the runs. The approximate point group has those of the crystal's operations that keep the nearby atoms within 0.07 Å (0.2 Å in a flexible network, if its bonds match), and the main spins and their couplings within 15%, in HSE06 or on a mesh if one was run. Spins and tensors are averaged over it, since the supercell and its k-point often have less symmetry than the defect. Where they split like nuclei by more than that, the group found is too low. A shell is the nuclei of one element that lie about as far from the defect's middle and whose principal values match within about 5% of the largest, by symmetry or by chance. Its values are their mean, and its place, neighbours and axis are those of one of them. Only the defect's own atoms, those with the most spin and the most strongly coupled are given, and none that lies nearly as close to the defect's image in the next cell. The values are for one frozen structure, whose spin can be gathered on fewer atoms than ESR finds. A real centre that hops or tunnels between like distortions shows their average, and one on another of the host's sites may differ.", "approximate_point_group": "C1", "shells": [{"nucleus": "³³S", "count": 1, "role": "the defect's own", "place_Å": "-1.52 -0.02 0.01", "from_the_nearest_atom_with_the_most_spin_Å": 3.61, "neighbours": "4 Ga at 2.26 to 2.34 Å", "spin_on_each_atom": {"HSE06": 0.0, "DD-PBE0": 0.001, "r²SCAN": -0.001, "PBEsol": 0.002, "PBEsol on the mesh": 0.002}, "spin_in_its_sphere_in_HSE06": {"p": -0.002}, "isotropic_a_MHz": {"HSE06": -1.05, "DD-PBE0": -0.8, "r²SCAN": -1.68, "PBEsol": 0.34, "PBEsol on the mesh": 0.17}, "axial_b_MHz": {"HSE06": -0.3, "DD-PBE0": -0.28, "r²SCAN": -0.37, "PBEsol": -0.18, "PBEsol on the mesh": -0.17}, "principal_values_in_HSE06_MHz": [-1.65, -0.8, -0.69], "axis_of_b_in_HSE06": "0.74 -0.50 0.45", "quadrupole_coupling_eQVzz/h_MHz": {"HSE06": -3.39, "DD-PBE0": -3.41, "r²SCAN": -3.35, "PBEsol": -3.45, "PBEsol on the mesh": -3.46}, "η_in_HSE06": 0.32}, {"nucleus": "⁶⁹Ga", "count": 1, "place_Å": "0.44 -1.07 0.76", "from_the_nearest_atom_with_the_most_spin_Å": 3.16, "neighbours": "2 N at 1.95 Å, 1 S at 2.34 Å and 1 Ga at 2.62 Å", "spin_on_each_atom": {"HSE06": 0.149, "DD-PBE0": 0.146, "r²SCAN": 0.142, "PBEsol": 0.139, "PBEsol on the mesh": 0.141}, "spin_in_its_sphere_in_HSE06": {"s": 0.047, "p": 0.049, "d": 0.012}, "isotropic_a_MHz": {"HSE06": 929, "DD-PBE0": 927, "r²SCAN": 941, "PBEsol": 900, "PBEsol on the mesh": 918}, "axial_b_MHz": {"HSE06": 40.4, "DD-PBE0": 39.0, "r²SCAN": 40.5, "PBEsol": 32.9, "PBEsol on the mesh": 33.6}, "principal_values_in_HSE06_MHz": [1010, 892, 885], "axis_of_b_in_HSE06": "1.00 -0.05 0.03", "quadrupole_coupling_eQVzz/h_MHz": {"HSE06": 38.0, "DD-PBE0": 37.5, "r²SCAN": 36.7, "PBEsol": 35.0, "PBEsol on the mesh": 35.1}, "η_in_HSE06": 0.18}, {"nucleus": "⁶⁹Ga", "count": 1, "place_Å": "1.51 1.88 0.56", "from_the_nearest_atom_with_the_most_spin_Å": 3.09, "neighbours": "3 N at 1.93 to 1.98 Å", "spin_on_each_atom": {"HSE06": 0.165, "DD-PBE0": 0.162, "r²SCAN": 0.163, "PBEsol": 0.15, "PBEsol on the mesh": 0.143}, "spin_in_its_sphere_in_HSE06": {"s": 0.038, "p": 0.054, "d": 0.005}, "isotropic_a_MHz": {"HSE06": 730, "DD-PBE0": 730, "r²SCAN": 772, "PBEsol": 728, "PBEsol on the mesh": 674}, "axial_b_MHz": {"HSE06": 35.2, "DD-PBE0": 34.8, "r²SCAN": 35.9, "PBEsol": 31.9, "PBEsol on the mesh": 30.5}, "principal_values_in_HSE06_MHz": [801, 696, 694], "axis_of_b_in_HSE06": "0.05 0.84 0.54", "quadrupole_coupling_eQVzz/h_MHz": {"HSE06": 33.6, "DD-PBE0": 33.6, "r²SCAN": 32.1, "PBEsol": 33.4, "PBEsol on the mesh": 33.6}, "η_in_HSE06": 0.32}, {"nucleus": "⁶⁹Ga", "count": 1, "role": "the one with the most spin in HSE06", "place_Å": "1.50 0.11 -1.97", "neighbours": "3 N at 1.93 to 1.95 Å", "spin_on_each_atom": {"HSE06": 0.167, "DD-PBE0": 0.163, "r²SCAN": 0.162, "PBEsol": 0.146, "PBEsol on the mesh": 0.154}, "spin_in_its_sphere_in_HSE06": {"s": 0.033, "p": 0.054, "d": 0.006}, "isotropic_a_MHz": {"HSE06": 638, "DD-PBE0": 633, "r²SCAN": 662, "PBEsol": 599, "PBEsol on the mesh": 661}, "axial_b_MHz": {"HSE06": 35.3, "DD-PBE0": 34.7, "r²SCAN": 35.5, "PBEsol": 30.8, "PBEsol on the mesh": 32.7}, "principal_values_in_HSE06_MHz": [709, 604, 602], "axis_of_b_in_HSE06": "-0.04 0.18 0.98", "quadrupole_coupling_eQVzz/h_MHz": {"HSE06": 38.5, "DD-PBE0": 38.5, "r²SCAN": 37.2, "PBEsol": 38.5, "PBEsol on the mesh": 37.6}, "η_in_HSE06": 0.37}, {"nucleus": "⁶⁹Ga", "count": 1, "place_Å": "3.06 -0.98 0.69", "from_the_nearest_atom_with_the_most_spin_Å": 3.27, "neighbours": "3 N at 1.95 to 1.96 Å and 1 Ga at 2.62 Å", "spin_on_each_atom": {"HSE06": 0.097, "DD-PBE0": 0.096, "r²SCAN": 0.092, "PBEsol": 0.091, "PBEsol on the mesh": 0.091}, "spin_in_its_sphere_in_HSE06": {"s": 0.021, "p": 0.034, "d": 0.012}, "isotropic_a_MHz": {"HSE06": 397, "DD-PBE0": 397, "r²SCAN": 407, "PBEsol": 399, "PBEsol on the mesh": 388}, "axial_b_MHz": {"HSE06": 27.8, "DD-PBE0": 27.1, "r²SCAN": 27.8, "PBEsol": 23.7, "PBEsol on the mesh": 23.8}, "principal_values_in_HSE06_MHz": [452, 369, 369], "axis_of_b_in_HSE06": "1.00 -0.06 0.05", "quadrupole_coupling_eQVzz/h_MHz": {"HSE06": 31.2, "DD-PBE0": 31.2, "r²SCAN": 30.6, "PBEsol": 31.0, "PBEsol on the mesh": 31.1}, "η_in_HSE06": 0.07}, {"nucleus": "⁶⁹Ga", "count": 1, "place_Å": "1.51 1.88 -4.59", "from_the_nearest_atom_with_the_most_spin_Å": 3.16, "neighbours": "4 N at 1.94 to 1.95 Å", "spin_on_each_atom": {"HSE06": 0.009, "DD-PBE0": 0.009, "r²SCAN": 0.01, "PBEsol": 0.01, "PBEsol on the mesh": 0.01}, "spin_in_its_sphere_in_HSE06": {"s": 0.003, "p": 0.005, "d": 0.001}, "isotropic_a_MHz": {"HSE06": 53.5, "DD-PBE0": 55.2, "r²SCAN": 59.6, "PBEsol": 61.8, "PBEsol on the mesh": 64.7}, "axial_b_MHz": {"HSE06": 4.02, "DD-PBE0": 4.06, "r²SCAN": 4.26, "PBEsol": 4.07, "PBEsol on the mesh": 4.02}, "principal_values_in_HSE06_MHz": [61.6, 49.6, 49.4], "axis_of_b_in_HSE06": "-0.01 0.30 0.95", "quadrupole_coupling_eQVzz/h_MHz": {"HSE06": 5.03, "DD-PBE0": 5.03, "r²SCAN": 5.06, "PBEsol": 5.07, "PBEsol on the mesh": 4.96}, "η_in_HSE06": 0.57}, {"nucleus": "⁶⁹Ga", "count": 1, "place_Å": "3.11 4.63 0.63", "from_the_nearest_atom_with_the_most_spin_Å": 5.46, "neighbours": "4 N at 1.94 to 1.95 Å", "spin_on_each_atom": {"HSE06": 0.006, "DD-PBE0": 0.006, "r²SCAN": 0.006, "PBEsol": 0.006, "PBEsol on the mesh": 0.006}, "spin_in_its_sphere_in_HSE06": {"s": 0.002, "p": 0.003, "d": 0.001}, "isotropic_a_MHz": {"PBEsol": 58.6, "PBEsol on the mesh": 43.2}, "axial_b_MHz": {"HSE06": 2.01, "DD-PBE0": 2.02, "r²SCAN": 2.09, "PBEsol": 1.93, "PBEsol on the mesh": 2.11}, "principal_values_in_HSE06_MHz": [49.9, 44.0, 43.8], "axis_of_b_in_HSE06": "-0.17 0.89 0.42", "quadrupole_coupling_eQVzz/h_MHz": {"HSE06": 2.94, "DD-PBE0": 2.94, "r²SCAN": 2.95, "PBEsol": 3.01, "PBEsol on the mesh": 3.03}, "η_in_HSE06": 0.79}, {"nucleus": "¹⁴N", "count": 1, "place_Å": "1.51 1.92 -2.64", "from_the_nearest_atom_with_the_most_spin_Å": 1.93, "neighbours": "4 Ga at 1.93 to 1.95 Å", "spin_on_each_atom": {"HSE06": 0.064, "DD-PBE0": 0.064, "r²SCAN": 0.065, "PBEsol": 0.06, "PBEsol on the mesh": 0.063}, "spin_in_its_sphere_in_HSE06": {"s": 0.008, "p": 0.039}, "isotropic_a_MHz": {"HSE06": 24.5, "DD-PBE0": 24.2, "r²SCAN": 25.9, "PBEsol": 23.1, "PBEsol on the mesh": 23.8}, "core's_part_of_a_in_HSE06_MHz": -2.56, "axial_b_MHz": {"HSE06": 2.92, "DD-PBE0": 2.9, "r²SCAN": 3.01, "PBEsol": 2.63, "PBEsol on the mesh": 2.75}, "principal_values_in_HSE06_MHz": [30.4, 21.7, 21.6], "axis_of_b_in_HSE06": "-0.03 -0.66 0.75", "quadrupole_coupling_eQVzz/h_MHz": {"HSE06": 0.26, "DD-PBE0": 0.27, "r²SCAN": 0.28, "PBEsol": 0.3, "PBEsol on the mesh": 0.26}, "η_in_HSE06": 0.14}], "agreement_between_methods": {"about": "Each is against HSE06. The overlap is 1 − Σ|s − s′|/Σ(|s| + |s′|) over all atoms, and is 1 where their spins are the same. The counts and the mean are over the shells above that have a principal value of 5 MHz or more in HSE06, and the mean is of the changes' sizes, in the principal value whose axis lies nearest to that of HSE06's largest.", "DD-PBE0": {"overlap_of_the_atoms'_spins": 0.99, "shells_with_the_same_sign_of_a": "7 of 7", "same_strongest_shell": true, "mean_change_in_the_largest_principal_value_percent": 2}, "r²SCAN": {"overlap_of_the_atoms'_spins": 0.97, "shells_with_the_same_sign_of_a": "7 of 7", "same_strongest_shell": true, "mean_change_in_the_largest_principal_value_percent": 6}, "PBEsol": {"overlap_of_the_atoms'_spins": 0.94, "shells_with_the_same_sign_of_a": "7 of 7", "same_strongest_shell": true, "mean_change_in_the_largest_principal_value_percent": 8}}, "host_crystal": {"space_group": "P6_3mc", "primitive_cell_Å": ["3.1839 0.0000 0.0000", "-1.5920 2.7574 0.0000", "0.0000 0.0000 5.1846"], "supercell_matrix": [[3, -1, 1], [-2, -3, 2], [1, -2, -2]], "nearest_image_Å": 12.6}, "run_times": ["a rough start in PBEsol or PBEsol+U, an HSE06 relaxation, and the couplings in HSE06 and then in the three other methods, and in PBEsol on a mesh, in VASP (155 atoms): 8,016 s on 32 vCPUs (AMD EPYC)."]}